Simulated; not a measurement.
{"formula": "Y2IrSn", "space_group": "P4/mmm", "property": "plasma frequency and Fermi velocity", "method": {"name": "r²SCAN", "program": "The DFT code and BoltzTraP2 26.3.1", "known_error": "In our tests on 28 metals, its plasma frequencies missed the measured ones by 13% in the median and were mostly too high, most of all in the magnets Fe and FeSn, at 1.7 and 2.6 times the measured."}, "notes": ["BoltzTraP2 interpolated the bands from 216 irreducible k-points. The sums over the Fermi surface are at 300 K, without spin–orbit coupling. The plasma frequency is Drude's, unscreened. All electrons are taken to have one mean free path λ, which isn't calculated. Correlations that make electrons heavier are left out."], "values": {"plasma_frequency_eV": 4.91, "rms_fermi_velocity_1e5_m_per_s": 5.78, "resistivity_times_mean_free_path_1e-16_ohm_m2": 13.0, "lowest_plasma_frequency_eV": 4.33, "highest_plasma_frequency_eV": 5.17, "resistivity_times_mean_free_path_along_best_axis_1e-16_ohm_m2": 11.5, "resistivity_times_mean_free_path_along_worst_axis_1e-16_ohm_m2": 17.6}, "structure": {"cell": {"a": 3.409, "c": 8.046}, "sites": [["Y", "2g", 0, 0, 0.2128], ["Ir", "1c", 0.5, 0.5, 0], ["Sn", "1d", 0.5, 0.5, 0.5]], "relaxed_in": "r²SCAN", "starting_structure": "a calculated one from the Alexandria database"}, "ground_state": {"method": "r²SCAN", "program": "dft", "energy_above_hull_meV_per_atom": 93, "magnetic_order": "none"}, "notes_on_the_results": {"notes": ["The plasma frequency is 5.17 eV in the ab plane and 4.33 along c, with a root mean square of 4.91. On their own k-mesh, these sums have 0.64 states per eV and atom at the Fermi level.", "The resistivity times λ is 11.5 × 10⁻¹⁶ Ω m² in the ab plane and 17.6 along c, with a harmonic mean of 13.0.", "The remaining notes are on the crystal's structure and ground state.", "Another structure of this formula, one from Alexandria in space group P2_1/m, lies 85 meV per atom below the crystal."]}, "run_times": {"this_property": ["r²SCAN single point with band energies, 3 runs (4 atoms, 486 k-points): from 18 s (bands at 90 k-points) to 30 s (bands at 320 k-points) on 4 vCPUs (Intel Xeon), summing to 74 s.", "BoltzTraP2, band interpolation and Boltzmann transport, 2 runs (4 atoms, 4 bands): 13 s (216 irreducible k-points) and 15 s (90 irreducible k-points) on 4 vCPUs (AMD EPYC).", "Together these used 6.8 vCPU-minutes."]}}